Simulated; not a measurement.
{"formula": "In(SeO3)(OH)", "space_group": "P-1", "property": "point defect", "of": {"defect": "N on O's site", "site": ["O", "2i", 0.151, 0.5647, 0.3056]}, "method": {"name": "r²SCAN supercell at one k-point, searched from several starting structures in PBEsol, corrected for its size, and set against HSE06's band edges", "program": "VASP 6.6.1, with our DFT code for the band edges and the permittivity, and pydefect 0.10.1 for the correction", "known_error": "Twenty-four acceptors' levels were 0.26 eV from measured ones on average, and mostly too deep; formation energies were 0.5 eV off for Schottky and Frenkel pairs, nearly all in halides, and a like calculation of neutral oxygen vacancies was 0.8 eV off."}, "notes": ["Only the nearest neighbours are listed, so longer bonds may be left out.", "The remaining notes are on the crystal's structure and ground state.", "The gap in r²SCAN is typically 20 to 30% too narrow, by our tests."], "caution": "Some of these results are doubtful; see the notes after them.", "structure": {"cell": {"a": 5.686, "b": 8.051, "c": 8.171, "alpha": 87.96, "beta": 79.69, "gamma": 83.1}, "sites": [["In", "2i", 0.1075, 0.0211, 0.1857], ["In", "2i", 0.308, 0.6853, 0.4862], ["H", "2i", 0.1564, 0.2393, 0.3918], ["H", "2i", 0.4873, 0.0792, 0.6972], ["Se", "2i", 0.102, 0.3596, 0.765], ["Se", "2i", 0.4285, 0.7297, 0.8817], ["O", "2i", 0.0082, 0.2146, 0.3598], ["O", "2i", 0.1432, 0.1565, 0.7074], ["O", "2i", 0.151, 0.5647, 0.3056], ["O", "2i", 0.1677, 0.8656, 0.959], ["O", "2i", 0.3269, 0.4367, 0.615], ["O", "2i", 0.3549, 0.8826, 0.3148], ["O", "2i", 0.36, 0.1806, 0.0469], ["O", "2i", 0.4737, 0.7852, 0.678]], "relaxed_in": "r²SCAN", "starting_structure": "a calculated one from the Materials Project"}, "values": {"stable_charges": null, "transition_levels": null, "formation_energy_with_fermi_level_at_valence_band_top_eV": null, "formation_energy_with_fermi_level_in_mid_gap_eV": null}, "ground_state": {"method": "r²SCAN", "program": "our DFT code", "energy_above_hull_meV_per_atom": 0, "magnetic_order": "none"}, "notes_on_the_results": {"notes": ["Charges from +3 to −1 were calculated, in a supercell of 84 atoms whose images lie 10.4 Å apart. There, at one mean-value k-point, away from Γ, VASP relaxed 16 defect structures with PBEsol, and then, with r²SCAN, the best at each charge that the defect held. A relaxation stops, often at its first step in the second functional, once it is predicted to gain under 4 meV more in the first or 8 meV in the second, and that gain is counted. One that runs out of steps may have up to 50 meV left. The size correction (after Kumagai and Oba) uses a static permittivity of 6.8 to 9.3 by axis. Of three sites it is on the one that is lowest at a charge of −1, by 0.08 and 0.53 eV in PBEsol. Its other charges were started only there, and on another site its levels may differ. Of the eight sites that O has, only three were calculated.", "The band edges are HSE06's, by our DFT code, 5.2 eV apart. Aligned by the mean electrostatic potential, HSE06's valence-band top lies 0.61 eV below r²SCAN's, and its conduction-band bottom 0.30 eV above r²SCAN's, whose gap is 4.26 eV with the supercell's settings. Unless it is said below, a deep level stays put while those edges move, so its depth changes by that edge's shift.", "The defect's levels aren't settled, since at a charge of +3 the whole cell rearranged. Started from the same rearrangement, the perfect supercell gains nothing that matters in PBEsol, so the rearrangement is the defect's own, and reaches too far for this cell.", "The study goes on without counting those runs of the defect, so none of the numbers below is settled. That leaves no calculated state at a charge of +3, though one there may be stable. It may lie far lower, so any formation energy below may be far too high, and any charge beyond those that were calculated is a guess. As the Fermi level rises through the gap, the defect's charge goes from +2 to +1, then 0, then −1. (+2/+1) lies 0.89 eV above the valence-band top and 4.28 eV below the conduction-band bottom. (+1/0) lies 0.95 eV above the valence-band top and 4.22 eV below the conduction-band bottom. (0/−1) lies 2.11 eV above the valence-band top and 3.06 eV below the conduction-band bottom. A missing state could only deepen the acceptor level.", "At a charge of −1, it has 1 Se at 1.67 Å and 1 In at 2.13 Å, where O had 1 Se at 1.68 Å and 1 In at 2.17 Å. At a charge of 0, with one unpaired electron and 76% of the atoms' spin on one N, it has 1 Se at 1.79 Å and 1 In at 2.22 Å, where O had 1 Se at 1.68 Å and 1 In at 2.17 Å. At a charge of +1, it has 1 O at 1.58 Å, 1 Se at 1.77 Å and 1 In at 2.27 Å, where O had 1 Se at 1.68 Å and 1 In at 2.17 Å, and lies 0.7 Å off the site. At a charge of +2, with one unpaired electron and 66% of the atoms' spin on one N, it has 1 O at 1.38 Å, where O had 1 Se at 1.68 Å and 1 In at 2.17 Å (of which 1 In is now 2.39 Å away and 1 Se is now 1.89 Å away), and lies 0.9 Å off the site, and one H atom has moved 0.8 Å away from the defect's site.", "Formation energy, not settled: 3.79 eV with the Fermi level in mid-gap (2.43 eV at the valence-band top and 1.20 eV at the conduction-band bottom), under the conditions of growth that favour the defect most, with chemical potentials, counted from the elements at 0 K, of −1.03 eV for N and −1.27 eV for O, in equilibrium with N₂ gas at 1000 K and 1 bar, elemental Se and solid InO(OH) from the Materials Project.", "At a charge of 0 the defect can capture an electron from the conduction-band bottom, which frees 3.06 eV. Its luminescence isn't settled, since its levels aren't, so these numbers are only for information. The atoms then move, by 3.6 amu^½ Å in mass-weighted distance, and give 1.39 eV to phonons, so the emission peaks at 1.67 eV. Of that relaxation, 0.36 eV is the correction for the cell's size, mostly for the ions' polarisation beyond it. The motion and its forces are only those within the cell. By the forces that set off that motion, the phonons' mean energy is 63 meV, and so the Huang–Rhys factor is 22. That makes the band 0.69 eV wide at half its height in the cold, and 0.76 eV at 300 K. The two states' parabolas cross 0.51 eV up, which is the classical barrier to capture without light. Any error in HSE06's gap passes into these energies.", "At a charge of +3 at least one starting structure didn't settle, or rearranged the whole cell, and is left out.", "These further numbers aren't settled. A state at a charge of +3 isn't counted, since the whole cell rearranged. If it is counted, then by r²SCAN's own states, at +3, +2, +1, 0 and −1, (+3/+2) lies 0.50 eV above the valence-band top.", "The remaining notes are on the crystal's structure and ground state.", "Learned potentials relaxed some other structures of this formula and put them higher, and DFT didn't calculate them, so one may still be lower."]}, "run_times": {"this_property": ["Our DFT code, r²SCAN single point (28 atoms, 32 k-points): 9 s on 16 vCPUs (AMD EPYC).", "Our DFT code, HSE06 single point (28 atoms, 18 k-points): 1.7 min on 16 vCPUs (AMD EPYC).", "Our DFT code, r²SCAN single point with band energies (28 atoms, 60 k-points, bands at 4 k-points): 10 s on 16 vCPUs (AMD EPYC).", "Our DFT code, r²SCAN DFPT Γ-point phonons, permittivity and Born charges with their ground state (28 atoms, 32 k-points, further k-points of its own for the field's response): 90 s on 16 vCPUs (AMD EPYC).", "pydefect, finite-size charge corrections, 19 runs: 2 to 3 s each on 4 vCPUs (AMD EPYC), summing to 43 s.", "Its runs, timed or not, include those on the perfect crystal, and any on an element, but not those behind its hull of competing phases."]}}